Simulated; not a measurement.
{"formula": "Hg5At2", "space_group": "C2/m", "property": "effective masses", "method": {"name": "r²SCAN+rVV10 without spin–orbit coupling or phonons, as the bare bands' conductivity masses, averaged over each edge's carriers at 300 K", "program": "The DFT code and BoltzTraP2 26.3.1", "known_error": "In our tests on two lead chalcogenides, of whose gaps spin–orbit coupling takes much, masses without it were about four times the measured ones or more."}, "notes": ["A carrier's mass is the harmonic mean over directions.", "The distance to the next band is the least at one k-point, among the states within 0.1 eV of the edge.", "Coordinates of k are in the reciprocal axes of the conventional cell.", "The remaining notes are on the crystal's structure and ground state.", "Nearly all the compounds of At from which the hull is built are copies of like elements' compounds, so a missing competing phase is likelier than usual.", "Spin–orbit coupling, left out unless a result names it, is strong in At. In our r²SCAN tests it raised four astatides' formation energies by 0.2 eV per At atom, lowered KAtF₄'s by as much, and narrowed the astatides' gaps by up to 0.9 eV.", "The ground state's two gaps alone don't show whether spin–orbit coupling has inverted the bands.", "Without spin–orbit coupling, a narrow gap in r²SCAN+rVV10 of a compound of Sb, Te, Hg or Tl can be too wide as well as too narrow.", "With spin–orbit coupling a gap in r²SCAN+rVV10 is usually too narrow, unless the bands are inverted, so it needn't be nearer the real one than the gap without."], "caution": "Some of these results are doubtful; see the notes after them.", "values": {"electron_mass_mₑ": 0.14, "electron_masses_by_direction_mₑ": {"at 19° from a": 0.099, "along b": 0.15, "at 19° from the normal to the ab plane": 0.25}, "electron_density_of_states_mass_mₑ": 0.27, "effective_density_of_conduction_states_at_300_K_per_cm3": 3.5e+18, "conduction_bottom_at": "Γ", "distance_to_the_next_conduction_band_eV": 0.49, "hole_mass_mₑ": 0.52, "hole_masses_by_direction_mₑ": {"along b": 0.28, "at 3° from the normal to the ab plane": 0.59, "at 3° from a": 2.0}, "hole_density_of_states_mass_mₑ": 1.3, "effective_density_of_valence_states_at_300_K_per_cm3": 3.8e+19, "valence_top_at": "near k = (0.74, 0, 0.06)", "distance_to_the_next_valence_band_eV": 0.23}, "structure": {"cell": {"a": 11.663, "b": 6.749, "c": 6.957, "beta": 124.8}, "sites": [["Hg", "2a", 0, 0, 0], ["Hg", "4e", 0.25, 0.25, 0], ["Hg", "4i", 0.1258, 0, 0.5405], ["At", "4i", 0.3962, 0, 0.6298]], "relaxed_in": "r²SCAN+rVV10", "starting_structure": "a guess, made by putting other elements into another crystal's structure, with its cell estimated from like compounds, by learned potentials and a fit to DFT's volumes"}, "ground_state": {"method": "r²SCAN+rVV10", "program": "dft", "energy_above_hull_meV_per_atom": 9, "magnetic_order": "none"}, "notes_on_the_results": {"notes": ["Spin–orbit coupling, which is left out, takes much of HSE06's gap, so the real masses may be far from these, and even several times lighter.", "Spin–orbit coupling may invert these bands, which would make these masses false."]}, "run_times": {"this_property": ["r²SCAN+rVV10 single point with band energies, 6 runs (7 atoms, 5×5×5 k-mesh): from 7 s (bands at 65 k-points) to 45 s (bands at 282 k-points) on 16 vCPUs, summing to 2.3 min.", "r²SCAN+rVV10 single point with band energies (7 atoms, 5×5×5 k-mesh, bands at 1 k-point): 32 s on 4 vCPUs (Intel Xeon).", "BoltzTraP2, band interpolation and Boltzmann transport (7 atoms, 3 bands, 641 irreducible k-points): 32 s on 4 vCPUs (AMD EPYC).", "Together these used 42 vCPU-minutes."]}}